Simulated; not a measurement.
{"formula": "RbC4N5", "space_group": "P2_1/c", "property": "point defect", "of": {"defect": "S on N's site", "site": ["N", "4e", 0.1169, 0.6346, 0.9139]}, "method": {"name": "r²SCAN supercell at one k-point, searched from several starting structures in PBEsol, relaxed in VASP, given its energies by single points in our DFT code, corrected for its size, and set against HSE06's band edges", "program": "VASP 6.6.1 for the supercells' structures, with our DFT code for their energies, our DFT code for the band edges and the permittivity, and pydefect 0.10.1 for the correction", "known_error": "Twenty donors' levels were 0.15 eV from measured ones on average, but the seven deeper than 0.1 eV were 0.4 off and the worst 1.4; formation energies were 0.5 eV off for Schottky and Frenkel pairs, nearly all in halides, and a like calculation of neutral oxygen vacancies was 0.8 eV off. All those tests but the oxygen vacancies' had VASP's energies for the supercells, and not our DFT code's. The cells weren't relaxed again in our DFT code, which would usually change the energies only slightly. A capture's relaxation and emission peak are more sensitive to that."}, "notes": ["The remaining notes are on the crystal's structure and ground state.", "The gap in r²SCAN is typically 20 to 30% too narrow, by our tests."], "caution": "Some of these results are doubtful; see the notes after them.", "structure": {"cell": {"a": 9.424, "b": 10.64, "c": 7.069, "beta": 102.88}, "sites": [["Rb", "4e", 0.1806, 0.1486, 0.4316], ["C", "4e", 0.1922, 0.5445, 0.4852], ["C", "4e", 0.1938, 0.6764, 0.4755], ["C", "4e", 0.3075, 0.7396, 0.0478], ["C", "4e", 0.4516, 0.7367, 0.6467], ["N", "4e", 0.0765, 0.7458, 0.3923], ["N", "4e", 0.1169, 0.6346, 0.9139], ["N", "4e", 0.192, 0.064, 0.9955], ["N", "4e", 0.2548, 0.6224, 0.0066], ["N", "4e", 0.4297, 0.2182, 0.7711]], "relaxed_in": "r²SCAN", "starting_structure": "a measured one from the Crystallography Open Database"}, "values": {"host_band_gap_eV": 4.99, "stable_charges": [1, 0], "further_charges_may_be_stable": true, "transition_levels": [{"charges": "+1/0", "above_valence_band_eV": 2.96, "below_conduction_band_eV": 2.03}], "formation_energy_with_fermi_level_at_valence_band_top_eV": {"+1": -1.42, "0": 1.54}, "formation_energy_with_fermi_level_in_mid_gap_eV": 1.07, "growth_for_these_energies": {"chemical_potentials_from_elements_at_0_K_eV": {"S": -0.68, "N": 0.0}, "in_equilibrium_with": ["the phases into which the crystal would decompose, in its place", "elemental C", "solid RbC₂N₃ from the Materials Project", "solid Rb₂S₂ from the Materials Project"]}, "unpaired_electrons": {"+1": 0, "0": 1}, "capture_of_a_carrier": {"charge_before": 0, "captures": "hole", "zero_phonon_line_eV": 2.96, "relaxation_energy_eV": 0.63, "mean_phonon_energy_meV": 87, "huang_rhys_factor": null, "classical_barrier_to_nonradiative_capture_eV": 2.16, "emission_peak_if_radiative_eV": 2.33, "emission_width_at_300_K_eV": null}}, "ground_state": {"method": "r²SCAN", "program": "our DFT code", "energy_above_hull_meV_per_atom": 294, "magnetic_order": "none"}, "notes_on_the_results": {"notes": ["Charges from +1 to −1 were calculated, in a supercell of 80 atoms whose images lie 10.4 Å apart. There, at one mean-value k-point, away from Γ, VASP relaxed twelve defect structures with PBEsol, and then, with r²SCAN, the best at each charge that the defect held. A relaxation stops, often at its first step in the second functional, once it is predicted to gain under 4 meV more in the first or 8 meV in the second, and that gain is counted. One that runs out of steps may have up to 50 meV left. The size correction (after Kumagai and Oba) uses a static permittivity of 3.8 to 4.1 by axis. Of three sites it is on the one that is lowest at a charge of +1, by 0.58 and 1.46 eV in PBEsol. Its other charges were started only there, and on another site its levels may differ. Of the five sites that N has, only three were calculated.", "Aligned by the mean electrostatic potential, HSE06's valence-band top lies 0.39 eV below r²SCAN's, and its conduction-band bottom 0.43 eV above r²SCAN's, whose gap is 4.17 eV with the supercell's settings. Unless it is said below, a deep level stays put while those edges move, so its depth changes by that edge's shift.", "The formation energies and levels are from single points in our DFT code with r²SCAN, at the same k-point, on the structures that VASP relaxed: the perfect cell's and the defect's at charges of +1, 0 and −1. The elements' energies are our DFT code's too, as the chemical potentials are. The structures, the spins, the orbitals that decide which states count and the relaxation that follows a capture are VASP's. So are r²SCAN's own gap and band edges above, and the energy by which the perfect crystal traps a carrier, which therefore compares only roughly with the energies here.", "At a charge of +1, it has 2 N at 1.61 Å, where N had 2 N at 1.33 Å, and lies 0.4 Å off the site. At a charge of 0, with one unpaired electron and 87% of the atoms' spin on two N and one S, it has 2 N at 1.67 Å, where N had 2 N at 1.33 Å, and lies 0.4 Å off the site. At a charge of −1, it has 2 N at 1.68 Å, where N had 2 N at 1.33 Å, and lies 0.5 Å off the site.", "By these energies the crystal can't form from N₂ at 1000 K and 1 bar (−1.03 eV for N), so, of the growths that its competing phases allow, the one that needs the least of that gas is taken, whether or not it is the best. These energies put the crystal 290 meV per atom above its competing phases of other formulas, so it is taken as level with them, which narrows the chemical potentials' range or fixes them.", "At a charge of 0 the defect can capture a hole from the valence-band top, which frees 2.96 eV. The atoms then move, by 5.3 amu^½ Å in mass-weighted distance, and give 0.63 eV to phonons, so the emission peaks at 2.33 eV. Of that relaxation, 0.26 eV is the correction for the cell's size, mostly for the ions' polarisation beyond it. The motion and its forces are only those within the cell. By the forces that set off that motion, the phonons' mean energy is 87 meV, and so the Huang–Rhys factor is 7.3. The band's width isn't given, since that one phonon energy would overstate it. The two states' parabolas cross 2.2 eV up, which is the classical barrier to capture without light. Any error in HSE06's gap passes into these energies. Stiff modes rule the phonons' mean energy, and far softer ones the atoms' motion, so that Huang–Rhys factor can't be trusted. The hole is taken from its band's edge, though by this method it first traps itself in this crystal, by 0.57 eV, which would lower the zero-phonon line by as much. In our tests in GaN, this method's emission peaks were 0.15 to 0.9 eV too low.", "The energy at a charge of −1 turns on whether one of its orbitals shifts with a band edge from r²SCAN to HSE06, so neither that nor its levels are settled. Whether a charge more negative than 0 is stable isn't known, since that turns on an energy that this method can't give.", "These numbers aren't settled, and are only for information. With the Fermi level at the valence-band top, the formation energy came out at 6.46 eV at a charge of −1. Counted from the valence-band top, the runs put the level (0/−1) at 4.92 eV.", "With the Fermi level less than 1.42 eV above the valence-band top its energy is below zero, so it would form until it had pushed the Fermi level back. No growth is in equilibrium with so unstable a crystal. Its own atoms' chemical potentials are on average 0.29 eV higher than those that are used, and one element's may be many times that, which would shift the formation energies, but not the levels. The supercell's shape and volume were held, and the strain around this S reaches its images, so the formation energies may be too high or too low.", "Only the nearest neighbours are listed, so longer bonds may be left out. HSE06 often makes so wide a gap too narrow, by a few tenths of an eV or, in the widest, by over 2 eV, so levels may lie further from one edge or both than is given, and one just inside the true gap may be missed. The edges' error also passes into the formation energies of charged states, and of those with a shallow or localised carrier."]}, "run_times": {"this_property": ["Our DFT code, r²SCAN single point, 5 runs: from 16 s (40 atoms, 20 k-points) to 62 s (80 atoms, 1 k-point, spin-polarised) on 4 vCPUs (Intel Xeon), summing to 2.7 min.", "Our DFT code, HSE06 single point with band energies (40 atoms, 12 k-points, bands at 1 k-point): 2.2 min on 32 vCPUs (AMD EPYC).", "Our DFT code, r²SCAN single point with band energies (40 atoms, 36 k-points, bands at 4 k-points): 7 s on 16 vCPUs (AMD EPYC).", "Our DFT code, r²SCAN DFPT Γ-point phonons, permittivity and Born charges with their ground state (40 atoms, 20 k-points, further k-points of its own for the field's response): 2.6 min on 16 vCPUs (AMD EPYC).", "pydefect, finite-size charge corrections, 13 runs: 2 to 3 s each on 4 vCPUs (AMD EPYC), summing to 35 s.", "Its runs, timed or not, include those on the perfect crystal, and any on an element, but not those behind its hull of competing phases."]}}